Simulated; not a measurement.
{"formula": "La4Zn", "space_group": "I4/mmm", "property": "Bader charges", "method": {"name": "r²SCAN, with Bader's analysis of the density", "program": "our DFT code", "known_error": "In our tests on over 100 crystals, our DFT code's and VASP's mean charges of an element differed by 0.01 e in the median, and by about 0.3 e at most, in perchlorates, where our DFT code's match a calculation with all the electrons."}, "notes": ["Sites are numbered by element in the order of the structure's list, and are given only where an element's atoms differ by 0.05 e or more.", "A Bader charge is not an oxidation state: in a salt it's usually smaller, and in an alloy it also counts how the atoms share the space.", "Our own script averages the atoms' charges, and gives any maximum of the density on a bond between two like atoms of a non-metal or metalloid to those atoms.", "Electrons between the atoms, as in an electride, count as an atom's unless the density has a maximum there.", "The remaining notes are on the crystal's structure and ground state.", "r²SCAN can give a metal moments that are too large, or that the real one lacks, and can choose the wrong order."], "values": {"mean_charges_e": {"La": 0.33, "Zn": -1.31}, "charges_of_unlike_sites_e": {"La1": 0.03, "La2": 0.62}, "mean_basin_volumes_Å3": {"La": 34.8, "Zn": 29.1}}, "structure": {"cell": {"a": 3.829, "c": 23.003}, "sites": [["La", "4e", 0, 0, 0.1936], ["La", "4e", 0, 0, 0.4231], ["Zn", "2a", 0, 0, 0]], "relaxed_in": "r²SCAN", "starting_structure": "a calculated one from the Alexandria database"}, "ground_state": {"method": "r²SCAN", "program": "our DFT code", "energy_above_hull_meV_per_atom": 0, "magnetic_order": "ferromagnetic"}, "run_times": {"this_property": ["Our DFT code, r²SCAN single point with Bader charges, 2 runs (5 atoms, 675 k-points, spin-polarised): 32 to 49 s each on 4 vCPUs (AMD EPYC)."]}}